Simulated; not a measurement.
{"step": "Ni(CH2CHCH2)(Cp)* → Ni(Cp)* + CH2CHCH2*", "covered_by": "Si*, 14 in the cell, or 13.4 a nm²", "abbreviations": {"Cp": "cyclopentadienyl, C5H5"}, "face": "δ-Ni₂Si(100)", "about": "Part of a network of reactions for the thermal atomic layer deposition of Ni2Si on itself. The slab was cut from the crystal at rev-vdW-DF2's lattice (a = 5.016, b = 3.715, c = 7.040 Å), and is 6.9 Å thick, with its lowest 44% of atoms held and Ni outermost. In rev-vdW-DF2 it had the lowest surface energy, by only 1 to 3%, of 57 endings of 9 low-index faces that aren't polar, each in its smallest cell, at chemical potentials midway between those of the film's equilibria with its two neighbouring solids. In rev-vdW-DF2's tests of this slab with Cl, CO and an adatom, a finer k-mesh than the energies' moved an energy of adsorption by up to 0.007 eV (0.5%), a wider cell (where the site was the same) by 0.009 eV (0.7%), and more held layers by 0.07 eV (5.0%), where the percentages are of those energies' mean size. The film is taken to be this form of the crystal, though it may grow in another, or be amorphous.", "method": "Plane-wave PAW DFT in our DFT code. rev-vdW-DF2 made the structures and vibrations, from starts that learned potentials proposed, and r²SCAN+rVV10, optB88-vdW and RPBE are single points on those structures. optB88-vdW is close kin to rev-vdW-DF2, so their agreement shows little. RPBE has no dispersion, so it binds large fragments too weakly, to the slab and to each other. A star marks what is adsorbed. Energies are electronic, with no zero-point energy unless they say so. PET-MAD ran with D3 dispersion. The slab is Ni48Si24, with its lowest 32 atoms held, in a cell of 1.05 nm² by 27.5 Å, with a dipole correction. Its k-mesh is 2×2 shifted for structures and 3×3 for energies, which are extrapolated from a Gaussian smearing of 0.2 eV. Each energy had a search for lower electronic states. rev-vdW-DF2's also tested for a magnet, and the other methods have spin only where it found one. In a bond or a structure the slab's atoms are marked (s) and the layer's (l), and z is from the slab's highest atom under the layer alone. Atoms count as bonded within 1.22 times the sum of their covalent radii plus 0.1 Å, and hollows of different stacking aren't told apart. Wavenumbers are with the slab held still, so by the reduced mass the stretch of a bond to one of its atoms is too low, by up to about half where that atom is much the lighter. The layer is held still too, so the stretch of a heavy atom's bond to one of its light atoms can be several times too low. The layer serves as the surface. Its atoms stay near their places in the lowest arrangement found in which all touch the slab, and none of the slab's moves by over about 1.8 Å. Each energy is taken against that layer alone. Whatever the equation names is added to the whole layer. Whether such a layer would form, or last at a process's temperature, isn't tested here. Each reactant and product is at its lowest found, in a cell of its own with the whole layer.", "the_layer_alone_in_rev-vdW-DF2": {"copies_by_their_bonds": {"Si to 2 Ni": 4, "Si to 3 Ni and 2 Si": 4, "Si to 2 Ni and 1 Si": 2, "Si to 3 Ni and 1 Si": 2, "Si to 1 Ni": 2}, "contacts_of_bonding_length_between_copies": {"Si–Si": 18}}, "search": "The learned potential PET-MAD began 32 scans, and refined the lowest. DFT tried 1 of its lowest paths, and a lower one may exist. Moves between sites are taken to be faster than the step.", "known_errors": ["Against 15 barriers of small molecules on Ru, Rh, Ir and NiAl, derived from measurements (three are those of functionals that match molecular beams, one of them RPBE), the mean absolute error was 0.41 eV (46% of the mean size) in rev-vdW-DF2, 0.50 (55%) in r²SCAN+rVV10, 0.35 (39%) in optB88-vdW and 0.16 (18%) in RPBE. On average rev-vdW-DF2 put the 7 from the gas 0.56 eV (77%) too low, the 5 splittings on the surface 0.29 eV (31%) too low and the 3 recombinations 0.28 eV (22%) too high. In rev-vdW-DF2, 29 differences between them of over 0.2 eV (0.87 on average) were 58% off, and 86% had the right sign. So rev-vdW-DF2 missed our pass mark (0.2 eV and 25%, with differences under 50% off and 85% right in sign). RPBE met it. Trends between faces are barely tested. No measured case had a halogen, a precursor or a large ligand, or was on Mo or a silicide.", "In all 26 whole reactions that were checked against tabulated enthalpies (of metal halides, carbonyls and RuO₄), all four methods put the way from the gaseous precursor to the film too far uphill, by a mean 1.6 to 1.9 eV a molecule (47% to 57% of the mean size). Their spread doesn't show this error, and how it's shared among the steps is unknown.", "That check is of clean faces. Among spectators only two values were checked, water's binding among O on Ru and CO's barrier to burning among O on Rh (with 0.44 of a layer, against the measured 0.5), and the mean absolute error was 0.18 eV (20% of the mean size) in rev-vdW-DF2, 0.33 (37%) in r²SCAN+rVV10, 0.18 (21%) in optB88-vdW and 0.27 (30%) in RPBE. These are too few for a pass.", "A lower arrangement may exist. A fragment that is no step's reactant has seldom had such a start.", "Of 161 random states and tops on covered faces, a search twice as long from another seed found one lower by over 0.1 eV for 29 (18%), by 1.12 eV at most, and only a higher one for 25. It found one for 1 of the 2 that had none.", "In 14 random cases with no spin in the narrower cells, VASP's r²SCAN+rVV10 gave the saddles' heights over their two ends within 0.008 eV of this program's on average (1.0% of their mean size), and 0.04 eV at worst."], "outcome": "The top is a saddle that was converged on DFT's forces, with a negative curvature along its mode. DFT relaxations from its two sides gave the structures before and after it. Those could stop at 0.05 eV/Å, so either may be a shelf and no true minimum.", "top_above_the_reactants_eV": {"covered": {"rev-vdW-DF2": 0.11, "r²SCAN+rVV10": -0.16, "optB88-vdW": 0.1, "RPBE": -0.08, "range": "0.27 eV, 240% of their mean size (0.27 eV without RPBE)"}, "clean": {"rev-vdW-DF2": 0.18, "r²SCAN+rVV10": 0.22, "optB88-vdW": 0.14, "RPBE": 0.14}}, "top_above_the_free_molecule_eV": {"covered": {"rev-vdW-DF2": -2.16, "r²SCAN+rVV10": -2.75, "optB88-vdW": -2.23, "RPBE": -1.05, "range": "1.70 eV, 83% of their mean size (0.59 eV without RPBE)", "signs": "agree"}, "clean": {"rev-vdW-DF2": -3.07, "r²SCAN+rVV10": -3.35, "optB88-vdW": -2.96, "RPBE": -1.15}}, "rise_of_the_top_from_the_clean_face_eV": {"rev-vdW-DF2": 0.92, "r²SCAN+rVV10": 0.59, "optB88-vdW": 0.73, "RPBE": 0.1, "range": "0.82 eV, 140% of their mean size (0.33 eV without RPBE)", "signs": "agree"}, "rates": {"about": "By transition-state theory, at kT/h over the highest in free energy of the top and the two sides, with no tunnelling, diffusion or count of equivalent paths. Where two fragments meet, a constant is per site, and is to be multiplied by both coverages. The adsorbate's atoms vibrate harmonically on a rigid slab, with imaginary modes and those under 50 cm⁻¹ raised to that, which understates the entropy of what is loosely bound. They leave out the layer's own vibrations and the entropy of its arrangements. The products apart have no energy here, so no rise to them is counted.", "°C": [200, 300, 400], "forward": {"rev-vdW-DF2_zero_point_change_to_the_top_eV": -0.04, "rev-vdW-DF2_prefactor_over_the_top_at_300_°C_per_s": "1.2e+13", "log10_rate_constant_per_s": {"rev-vdW-DF2": [12.2, 12.4, 12.6], "r²SCAN+rVV10": [13.0, 13.1, 13.1], "optB88-vdW": [12.3, 12.5, 12.7], "RPBE": [13.0, 13.1, 13.1], "range": [0.8, 0.7, 0.5], "range_without_RPBE": [0.8, 0.7, 0.5]}}, "from_the_gas": {"about": "Of an ideal gas that is trapped at every collision, and then either leaves or takes this step, on 15 sites a nm².", "collisions_per_site_and_s_at_10_Pa": [6300.0, 5700.0, 5300.0], "log10_chance_per_collision": {"rev-vdW-DF2": [0.0, 0.0, 0.0], "r²SCAN+rVV10": [0.0, 0.0, 0.0], "optB88-vdW": [0.0, 0.0, 0.0], "RPBE": [0.0, 0.0, 0.0], "range": [0.0, 0.0, 0.0], "range_without_RPBE": [0.0, 0.0, 0.0]}}}, "in_rev-vdW-DF2": {"apart": {"Ni(CH2CHCH2)(Cp)*": "Ni to 1 Si; C to 1 Si", "CH2CHCH2*": "C to 1 Si (×3)"}, "along_the_path": {"before": {"eV_against_the_top_on_the_structures_mesh": -0.04, "parting_Ni1–C7_Å": 2.15, "bonded": "Ni to 2 Si; C to 1 Si"}, "top": {"eV_against_the_top_on_the_structures_mesh": 0.0, "parting_Ni1–C7_Å": 2.53, "bonded": "Ni to 2 Si; C to 1 Si"}, "after": {"eV_against_the_top_on_the_structures_mesh": -0.47, "parting_Ni1–C7_Å": 5.0, "bonded": "Ni to 2 Si; C to 1 Si"}}, "at_the_top": {"bonds_to_the_slab_Å": {"Ni1–Si(l)": [2.24, 2.3], "C2–Si(l)": [1.92]}, "own_bonds_Å": {"C2–C5": 1.49, "C5–C7": 1.36, "Ni1–C10": 2.21, "Ni1–C12": 2.15, "C10–C12": 1.43, "Ni1–C14": 2.12, "C12–C14": 1.43, "Ni1–C16": 2.18, "C14–C16": 1.43, "Ni1–C18": 2.25, "C10–C18": 1.42, "C16–C18": 1.42}, "bader_charge_e": -0.69, "bader_charges_e": {"Ni1": 0.17, "C2": -0.63, "C5": -0.03, "C7": -0.1, "C10": -0.1, "C12": -0.1, "C14": -0.1, "C16": -0.11, "C18": -0.09}, "work_function_eV": {"the_layer_alone": 4.92, "with_it": 3.94}, "moment_of_the_cell_μB": 0.79, "wavenumbers_cm-1": "79i 58 63 76 99 125 132 151 175 186 221 252 258 321 409 509 562 566 653 699 773 782 798 813 817 874 875 876 917 951 990 996 1026 1032 1041 1077 1114 1175 1240 1281 1321 1323 1376 1392 1409 1411 1565 2904 2973 3041 3058 3124 3126 3135 3140 3141 3149", "structure_Å": "Ni1 0.00 0.00 3.70; C2 3.02 -1.98 3.21; H3 3.35 -3.04 3.20; H4 3.94 -1.37 3.30; C5 2.08 -1.72 4.33; H6 2.43 -1.07 5.13; C7 0.84 -2.27 4.43; H8 0.48 -2.98 3.69; H9 0.24 -2.19 5.34; C10 -1.10 0.55 5.54; H11 -1.88 -0.05 6.00; C12 -1.29 1.51 4.50; H13 -2.24 1.78 4.04; C14 -0.01 2.06 4.18; H15 0.17 2.85 3.45; C16 0.96 1.44 5.02; H17 2.03 1.66 5.02; C18 0.28 0.53 5.87; H19 0.74 -0.11 6.61; Si(l) 0.63 0.04 1.55; Si(l) -1.42 -1.13 2.28; Si(l) 2.27 -1.68 1.47"}}, "notes": ["Ni(CH2CHCH2)(Cp)* is bound differently on the clean face (Ni to 3 Ni and 2 Si; C to 2 Ni; C to 1 Ni (×5)), so the two faces' values are of unlike states.", "On the clean face, the saddle's mode hardly changes the reacting Ni–C distance, so it's mainly another motion, such as a turn, a slide or an approach to the slab.", "The two faces' tops are bound in unlike ways, so their difference includes a change of path.", "Where a top lies below the reactants or the products, the barrier is only the rise to the higher of those."], "doubts": ["Some of these results are doubtful; see the notes after them."], "notes_on_the_results": {"doubts": ["Ni(CH2CHCH2)(Cp)* moves an atom of the slab or the layer by 0.77 Å, so it doesn't simply lie on the face as that was cut.", "Ni(CH2CHCH2)(Cp)* on the clean face has a ring that lies on the slab, and holds its Ni by only one carbon, so it's well on the way to splitting.", "The top moves an atom of the slab or the layer by 0.8 Å, so it doesn't simply lie on the face as that was cut."]}, "run_times": ["a search for a fragment's layers with the learned potential PET-MAD (97 atoms): 3,870 s on 16 vCPUs (AMD EPYC).", "anneals by molecular dynamics, and relaxations with a learned potential, and not DFT (86 atoms): 100 s on one shared H100.", "relaxations with a learned potential, and not DFT (86 atoms): 1 s on one shared H100.", "rev-vdW-DF2 relaxation of a slab in our DFT code, 5 runs (86 atoms): 56 to 94 s each on 16 vCPUs (AMD EPYC).", "rev-vdW-DF2 single point on a slab in our DFT code, with a search for lower electronic states, 3 runs (86 atoms): 29 to 311 s each on 16 vCPUs (AMD EPYC).", "a search for a fragment's poses with the learned potential PET-MAD (105 atoms): 2,789 s on 16 vCPUs (Intel Xeon).", "a search for a step's saddles with the learned potential PET-MAD (105 atoms): 1,310 s on 16 vCPUs (Intel Xeon).", "rev-vdW-DF2 search for a saddle and its ends in our DFT code, with the learned potential PET-MAD choosing the steps (105 atoms): 1,191 s on 16 vCPUs (Intel Xeon).", "r²SCAN+rVV10 single point on a slab in our DFT code, with a search for lower electronic states (86 atoms): 289 s on 16 vCPUs (AMD EPYC).", "optB88-vdW single point on a slab in our DFT code, with a search for lower electronic states (86 atoms): 109 s on 16 vCPUs (Intel Xeon).", "RPBE single point on a slab in our DFT code, with a search for lower electronic states (86 atoms): 68 s on 16 vCPUs (Intel Xeon).", "rev-vdW-DF2 single point on a slab in our DFT code, with a search for lower electronic states (105 atoms): 316 s on 32 vCPUs (Intel Xeon).", "r²SCAN+rVV10 single point on a slab in our DFT code, with a search for lower electronic states (105 atoms): 1,328 s on 32 vCPUs (Intel Xeon).", "optB88-vdW single point on a slab in our DFT code, with a search for lower electronic states (105 atoms): 196 s on 32 vCPUs (AMD EPYC).", "RPBE single point on a slab in our DFT code, with a search for lower electronic states (105 atoms): 182 s on 32 vCPUs (AMD EPYC).", "rev-vdW-DF2 force constants of an adsorbate by finite differences in our DFT code, 4 runs (105 atoms): 704 to 2,505 s each on 16 vCPUs (AMD EPYC, Intel Xeon)."]}